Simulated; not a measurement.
{"formula": "C14H8N2O4", "space_group": "Pc", "property": "electric field gradients and quadrupole couplings", "method": {"name": "r²SCAN+rVV10", "program": "dft", "known_error": "In our tests on 74 crystals, 83 quadrupole couplings of various elements lay typically 10% from the measured ones, and within 25% four times in five, though small ones can be far off."}, "notes": ["The gradients are for atoms at rest. Vzz is the tensor's principal value of largest size. A coupling is the size of eQVzz/h, for the isotope's tabulated quadrupole moment Q (Stone, IAEA, INDC(NDS)-0833, 2021). A site's number counts its element's sites in the structure's order.", "Our tests had no ²H, and no ¹⁴N in a molecule. Where water or a CH₃, NH₃ or NH₄ group turns, a measured coupling is an average, and can be far smaller.", "The remaining notes are on the crystal's structure and ground state.", "In a crystal of molecules, the gap in r²SCAN+rVV10 was typically 35 to 45% narrower than by G₀W₀ in our tests."], "caution": "Some of these results are doubtful; see the notes after them.", "structure": {"cell": {"a": 12.748, "b": 6.171, "c": 7.097, "beta": 96.13}, "sites": [["C", "2a", 0, 0.0135, 0], ["C", "2a", 0.0314, 0.3607, 0.4292], ["C", "2a", 0.1079, 0.0367, 0.0406], ["C", "2a", 0.1381, 0.3218, 0.4752], ["C", "2a", 0.3801, 0.1592, 0.1885], ["C", "2a", 0.4893, 0.2265, 0.2639], ["C", "2a", 0.5027, 0.4363, 0.3374], ["C", "2a", 0.5757, 0.0883, 0.2549], ["C", "2a", 0.6021, 0.487, 0.9063], ["C", "2a", 0.6741, 0.1685, 0.321], ["C", "2a", 0.6868, 0.3755, 0.397], ["C", "2a", 0.7795, 0.0684, 0.3233], ["C", "2a", 0.7997, 0.41, 0.4598], ["C", "2a", 0.961, 0.1899, 0.4442], ["H", "2a", 0.0037, 0.5188, 0.3809], ["H", "2a", 0.1432, 0.1901, 0.0866], ["H", "2a", 0.1961, 0.4493, 0.4675], ["H", "2a", 0.2906, 0.0822, 0.5959], ["H", "2a", 0.4334, 0.462, 0.8379], ["H", "2a", 0.565, 0.0728, 0.6951], ["H", "2a", 0.6134, 0.3253, 0.9637], ["H", "2a", 0.9477, 0.149, 0.0141], ["O", "2a", 0.3086, 0.2921, 0.1673], ["O", "2a", 0.3705, 0.0478, 0.648], ["O", "2a", 0.8017, 0.1077, 0.7644], ["O", "2a", 0.8411, 0.4393, 0.0472], ["N", "2a", 0.1758, 0.127, 0.5305], ["N", "2a", 0.8521, 0.2228, 0.4054]], "relaxed_in": "r²SCAN+rVV10", "starting_structure": "a measured one from the Crystallography Open Database"}, "values": {"sites": {"C1": {"Vzz_1e21_V_per_m2": 2.8, "asymmetry": 0.28}, "C2": {"Vzz_1e21_V_per_m2": 2.59, "asymmetry": 0.25}, "C3": {"Vzz_1e21_V_per_m2": 3.3, "asymmetry": 0.77}, "C4": {"Vzz_1e21_V_per_m2": 3.18, "asymmetry": 0.74}, "C5": {"Vzz_1e21_V_per_m2": 3.49, "asymmetry": 0.65}, "C6": {"Vzz_1e21_V_per_m2": 2.75, "asymmetry": 0.28}, "C7": {"Vzz_1e21_V_per_m2": 3.8, "asymmetry": 0.15}, "C8": {"Vzz_1e21_V_per_m2": 3.36, "asymmetry": 0.1}, "C9": {"Vzz_1e21_V_per_m2": 3.31, "asymmetry": 0.08}, "C10": {"Vzz_1e21_V_per_m2": 2.41, "asymmetry": 0.56}, "C11": {"Vzz_1e21_V_per_m2": 2.73, "asymmetry": 0.51}, "C12": {"Vzz_1e21_V_per_m2": 3.26, "asymmetry": 0.85}, "C13": {"Vzz_1e21_V_per_m2": 3.35, "asymmetry": 0.82}, "C14": {"Vzz_1e21_V_per_m2": -3.37, "asymmetry": 0.19}, "H1": {"Vzz_1e21_V_per_m2": 2.9, "asymmetry": 0.07, "isotope": "2H", "quadrupole_coupling_size_MHz": 0.2, "highest_NQR_line_MHz": 0.154}, "H2": {"Vzz_1e21_V_per_m2": 2.73, "asymmetry": 0.05, "isotope": "2H", "quadrupole_coupling_size_MHz": 0.189, "highest_NQR_line_MHz": 0.144}, "H3": {"Vzz_1e21_V_per_m2": 2.74, "asymmetry": 0.09, "isotope": "2H", "quadrupole_coupling_size_MHz": 0.19, "highest_NQR_line_MHz": 0.146}, "H4": {"Vzz_1e21_V_per_m2": 1.11, "asymmetry": 0.29, "isotope": "2H", "quadrupole_coupling_size_MHz": 0.077, "highest_NQR_line_MHz": 0.063}, "H5": {"Vzz_1e21_V_per_m2": 2.8, "asymmetry": 0.04, "isotope": "2H", "quadrupole_coupling_size_MHz": 0.193, "highest_NQR_line_MHz": 0.147}, "H6": {"Vzz_1e21_V_per_m2": 2.84, "asymmetry": 0.03, "isotope": "2H", "quadrupole_coupling_size_MHz": 0.196, "highest_NQR_line_MHz": 0.148}, "H7": {"Vzz_1e21_V_per_m2": 2.88, "asymmetry": 0.04, "isotope": "2H", "quadrupole_coupling_size_MHz": 0.199, "highest_NQR_line_MHz": 0.151}, "H8": {"Vzz_1e21_V_per_m2": 2.79, "asymmetry": 0.07, "isotope": "2H", "quadrupole_coupling_size_MHz": 0.192, "highest_NQR_line_MHz": 0.148}, "O1": {"Vzz_1e21_V_per_m2": -15.0, "asymmetry": 0.08, "isotope": "17O", "quadrupole_coupling_size_MHz": 9.26, "highest_NQR_line_MHz": 2.77}, "O2": {"Vzz_1e21_V_per_m2": 11.6, "asymmetry": 0.04, "isotope": "17O", "quadrupole_coupling_size_MHz": 7.21, "highest_NQR_line_MHz": 2.16}, "O3": {"Vzz_1e21_V_per_m2": -15.9, "asymmetry": 0.12, "isotope": "17O", "quadrupole_coupling_size_MHz": 9.82, "highest_NQR_line_MHz": 2.94}, "O4": {"Vzz_1e21_V_per_m2": -15.8, "asymmetry": 0.1, "isotope": "17O", "quadrupole_coupling_size_MHz": 9.75, "highest_NQR_line_MHz": 2.92}, "N1": {"Vzz_1e21_V_per_m2": -7.5, "asymmetry": 0.18, "Vzz_axis": "at 59° to its shortest bond (to C)", "isotope": "14N", "quadrupole_coupling_size_MHz": 3.71, "highest_NQR_line_MHz": 2.95}, "N2": {"Vzz_1e21_V_per_m2": -7.31, "asymmetry": 0.18, "Vzz_axis": "at 88° to its shortest bond (to C)", "isotope": "14N", "quadrupole_coupling_size_MHz": 3.61, "highest_NQR_line_MHz": 2.87}}}, "ground_state": {"method": "r²SCAN+rVV10", "program": "dft", "energy_above_hull_meV_per_atom": 229, "magnetic_order": "none"}, "notes_on_the_results": {"notes": ["By Löwdin's projections, N1's p orbital along the axis of Vzz holds 1.52 electrons, and the two across it 1.18 each on average; N2's p orbital along the axis of Vzz holds 1.53 electrons, and the two across it 1.20 each on average. These counts move charge from anions to cations, so they compare only between sites with like neighbours, and to about 0.03 electron. In our tests such counts followed large changes of a gradient, but not always those of about 10%.", "Where the asymmetry is near 1, Vzz's sign and axis say little.", "The remaining notes are on the crystal's structure and ground state.", "Its volume ends 9% smaller than in the measured structure from which it began. The calculation leaves out thermal and zero-point expansion."]}, "run_times": {"this_property": ["r²SCAN+rVV10 single point with electric field gradients (56 atoms, 72 k-points): 65 s on 16 vCPUs (Intel Xeon).", "r²SCAN+rVV10 single point (56 atoms, 72 k-points): 73 s on 16 vCPUs (Intel Xeon).", "Together these used 37 vCPU-minutes."]}}